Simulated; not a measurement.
{"formula": "Sr2CuInO3S", "space_group": "P4/nmm", "property": "lattice thermal conductivity", "of": {"temperature_K": 300}, "method": {"name": "harmonic phonons by finite displacements in r²SCAN", "program": "Our DFT code for the forces and phonopy 4.13 for the interpolation, with our own scripts for the force constants and sums", "known_error": "In our tests of r²SCAN, 11 of 136 crystals with a measured structure had an imaginary mode, and in 7 crystals whose lowest mode was at 20i to 73i cm⁻¹, VASP's lay within 9 cm⁻¹ of it."}, "notes": ["The remaining notes are on the crystal's structure and ground state.", "r²SCAN puts Cu's and Ag's filled d levels too high, so such a compound's gap is typically 0.8 to 1.5 eV too narrow, and can close."], "caution": "Some of these results are doubtful; see the notes after them.", "structure": {"origin_choice": 2, "cell": {"a": 4.09, "c": 15.518}, "sites": [["Sr", "2c", 0.25, 0.25, 0.1767], ["Sr", "2c", 0.25, 0.25, 0.4132], ["Cu", "2a", 0.75, 0.25, 0], ["In", "2c", 0.25, 0.25, 0.6998], ["O", "2c", 0.25, 0.25, 0.5651], ["O", "4f", 0.75, 0.25, 0.276], ["S", "2c", 0.25, 0.25, 0.9158]], "relaxed_in": "r²SCAN", "starting_structure": "a calculated one from the Materials Cloud three-dimensional crystals database, as copied in the data set Massive Atomic Diversity"}, "values": {"conductivity_W_per_m_K": null}, "ground_state": {"method": "r²SCAN", "program": "our DFT code", "energy_above_hull_meV_per_atom": 68, "magnetic_order": "none"}, "notes_on_the_results": {"notes": ["No conductivity was calculated, since the Boltzmann equation needs every phonon to be real.", "There are imaginary modes at 4 of the 6 wavevectors that were calculated. The lowest calculated mode is 91i cm⁻¹ at M. It has 67% of its kinetic energy on O and 31% on Sr, and moves the atoms mostly perpendicular to c. O moves furthest. So the crystal would distort at 0 K, unless zero-point motion prevents it. Heat can make such a structure stable, which harmonic phonons can't show."]}, "run_times": {"this_property": ["Our DFT code, r²SCAN single point (16 atoms, 128 k-points): 27 s on 4 vCPUs (AMD EPYC).", "Our DFT code, r²SCAN single point, 47 runs: from 14 s (16 atoms, 128 k-points) to 63 s (32 atoms, 64 k-points) on 16 vCPUs (AMD EPYC), summing to 28 min.", "Our DFT code, r²SCAN DFPT permittivity and Born charges with their ground state (16 atoms, 98 k-points, further k-points of its own for the field's response): 50 s on 16 vCPUs (AMD EPYC).", "phonopy, phonon spectrum and thermal properties from given force constants (16 atoms): 4 s on 4 vCPUs (Intel Xeon).", "phonopy, phonon density of states from given force constants (16 atoms): 2 s on 4 vCPUs (Intel Xeon).", "Together these used 7.8 vCPU-hours."]}}